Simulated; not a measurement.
{"formula": "Sc2NiAl4Si2", "space_group": "I4/mmm", "property": "plasma frequency and Fermi velocity", "method": {"name": "r²SCAN", "program": "The DFT code and BoltzTraP2 26.3.1", "known_error": "In our tests on 28 metals, its plasma frequencies missed the measured ones by 13% in the median and were mostly too high, most of all in the magnets Fe and FeSn, at 1.7 and 2.6 times the measured."}, "notes": ["BoltzTraP2 interpolated the bands from 335 irreducible k-points. The sums over the Fermi surface are at 300 K, without spin–orbit coupling. The plasma frequency is Drude's, unscreened. All electrons are taken to have one mean free path λ, which isn't calculated. Correlations that make electrons heavier are left out."], "values": {"plasma_frequency_eV": 3.72, "rms_fermi_velocity_1e5_m_per_s": 5.26, "resistivity_times_mean_free_path_1e-16_ohm_m2": 19.5, "lowest_plasma_frequency_eV": 1.91, "highest_plasma_frequency_eV": 4.35, "resistivity_times_mean_free_path_along_best_axis_1e-16_ohm_m2": 14.4, "resistivity_times_mean_free_path_along_worst_axis_1e-16_ohm_m2": 67.6}, "structure": {"cell": {"a": 3.987, "c": 18.611}, "sites": [["Sc", "4e", 0, 0, 0.1884], ["Ni", "2a", 0, 0, 0], ["Al", "8g", 0, 0.5, 0.0711], ["Si", "4e", 0, 0, 0.334]], "relaxed_in": "r²SCAN", "starting_structure": "a calculated one, made by putting other elements into a structure from the Materials Project or the Crystallography Open Database and relaxing it with the learned potential PET-OMat"}, "ground_state": {"method": "r²SCAN", "program": "dft", "energy_above_hull_meV_per_atom": 7, "magnetic_order": "none"}, "notes_on_the_results": {"notes": ["The plasma frequency is 4.35 eV in the ab plane and 1.91 along c, with a root mean square of 3.72. On their own k-mesh, these sums have 0.31 states per eV and atom at the Fermi level.", "The resistivity times λ is 14.4 × 10⁻¹⁶ Ω m² in the ab plane and 67.6 along c, with a harmonic mean of 19.5."]}, "run_times": {"this_property": ["r²SCAN single point with band energies (9 atoms, 400 k-points, bands at 60 k-points): 13 s on 4 vCPUs (AMD EPYC).", "r²SCAN single point with band energies, 4 runs (9 atoms, 400 k-points): from 8 s (bands at 157 k-points) to 12 s (bands at 335 k-points) on 16 vCPUs (AMD EPYC), summing to 42 s.", "BoltzTraP2, band interpolation and Boltzmann transport, 3 runs (9 atoms, 4 bands): from 3 s (60 irreducible k-points) to 3 s (335 irreducible k-points) on 4 vCPUs (Intel Xeon), summing to 9 s.", "Together these used 13 vCPU-minutes."]}}